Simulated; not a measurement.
{"formula": "Ca5Ag4Al", "space_group": "P4/mmm", "property": "plasma frequency and Fermi velocity", "method": {"name": "r²SCAN", "program": "The DFT code and BoltzTraP2 26.3.1", "known_error": "In our tests on 28 metals, its plasma frequencies missed the measured ones by 13% in the median and were mostly too high, most of all in the magnets Fe and FeSn, at 1.7 and 2.6 times the measured."}, "notes": ["BoltzTraP2 interpolated the bands from 3672 irreducible k-points. The sums over the Fermi surface are at 300 K, without spin–orbit coupling. The plasma frequency is Drude's, unscreened. All electrons are taken to have one mean free path λ, which isn't calculated. Correlations that make electrons heavier are left out."], "structure": {"cell": {"a": 3.662, "c": 18.766}, "sites": [["Ca", "1a", 0, 0, 0], ["Ca", "2g", 0, 0, 0.1982], ["Ca", "2g", 0, 0, 0.3979], ["Ag", "2h", 0.5, 0.5, 0.0984], ["Ag", "2h", 0.5, 0.5, 0.299], ["Al", "1d", 0.5, 0.5, 0.5]], "relaxed_in": "r²SCAN", "starting_structure": "a calculated one from the Alexandria database"}, "values": {"plasma_frequency_eV": 5.41, "rms_fermi_velocity_1e5_m_per_s": 6.76, "resistivity_times_mean_free_path_1e-16_ohm_m2": 12.8, "lowest_plasma_frequency_eV": 4.75, "highest_plasma_frequency_eV": 5.72, "resistivity_times_mean_free_path_along_best_axis_1e-16_ohm_m2": 11.0, "resistivity_times_mean_free_path_along_worst_axis_1e-16_ohm_m2": 18.9}, "ground_state": {"method": "r²SCAN", "program": "dft", "energy_above_hull_meV_per_atom": 42, "magnetic_order": "none"}, "notes_on_the_results": {"notes": ["The plasma frequency is 5.72 eV in the ab plane and 4.75 along c, with a root mean square of 5.41. On their own k-mesh, these sums have 0.62 states per eV and atom at the Fermi level.", "The resistivity times λ is 11.0 × 10⁻¹⁶ Ω m² in the ab plane and 18.9 along c, with a harmonic mean of 12.8."]}, "run_times": {"this_property": ["r²SCAN single point with band energies (10 atoms, 256 k-points, bands at 45 k-points): 23 s on 4 vCPUs (AMD EPYC).", "r²SCAN single point with band energies, 14 runs (10 atoms, 256 k-points): from 11 s (bands at 108 k-points) to 30 s (bands at 918 k-points) on 16 vCPUs (AMD EPYC), summing to 4.6 min.", "BoltzTraP2, band interpolation and Boltzmann transport, 5 runs (10 atoms, 9 bands): from 12 s (240 irreducible k-points) to 28 s (1,368 irreducible k-points) on 4 vCPUs (AMD EPYC), summing to 88 s.", "BoltzTraP2, band interpolation and Boltzmann transport (10 atoms, 9 bands, 3,672 irreducible k-points): 93 s on 32 vCPUs (AMD EPYC).", "Together these used 2.2 vCPU-hours."]}}